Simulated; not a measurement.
{"formula": "FeTe2", "space_group": "Pnnm", "property": "orbital make-up of the electronic states", "method": {"name": "r²SCAN, with Löwdin's projections of the states", "program": "our DFT code", "known_error": "In our tests on 61 crystals, our DFT code and VASP agreed within 0.05 eV on a centre and 1 point on a share nine times in ten, but another choice of orbitals often changes a share by 10 to 60% of itself, and typically moves a centre by 0.1 eV, or by 0.3 for an early metal's d and 0.7 for a metal's p."}, "notes": ["Our DFT code projects the states on free atoms' orbitals, made orthogonal by Löwdin's method, and our own script averages over energy, so counts and shares are approximate.", "A shell's centre is the mean energy of the middle 80% of its filled states, over all its element's atoms, and its marks are the means around their 10% and 90% points. Its count includes its share of the bonds, so a formally empty shell has one too.", "Energies are from the valence-band top, and states are counted down to −12 eV, or −17 for Te 5s and Te 5p. A shell may have gaps between its marks, so its centre is a mean and needn't be a level. Weight in a distant band can pull a mark far out, and the centre too.", "The shares of the highest filled and the lowest empty state are means over any states that are degenerate with them. Those within 0.3 eV can differ, since a flatter band nearby can outweigh that state.", "The rest of the states lies in shells that aren't named, such as most elements' outer s, or in no orbital, as between the atoms. Most metals' empty p shells aren't projected on, so their neighbours' counts and shares take in part of that weight.", "These states are calculated without spin–orbit coupling, which would split Te 5p."], "caution": "The crystal's structure or ground state is in some doubt; see the notes after the results.", "values": {"filled_shells": {"Fe 3d": {"electrons_per_atom": 7.1, "centre_eV": -1.52, "lower_mark_eV": -3.6, "upper_mark_eV": -0.7}, "Te 5s": {"electrons_per_atom": 1.8, "centre_eV": -12.05, "lower_mark_eV": -13.7, "upper_mark_eV": -8.5}, "Te 5p": {"electrons_per_atom": 4.1, "centre_eV": -3.93, "lower_mark_eV": -6.8, "upper_mark_eV": -1.6}}, "shares_within_0.3_eV_of_the_valence_band_top_percent": {"Te 5p": 58, "Fe 3d": 36, "Te 5s": 1, "the rest": 5}, "shares_within_0.3_eV_of_the_conduction_band_bottom_percent": {"Fe 3d": 71, "Te 5p": 19, "Te 5s": 9, "the rest": 2}, "shares_of_the_highest_filled_state_percent": {"Te 5p": 72, "Fe 3d": 23, "the rest": 6}, "shares_of_the_lowest_empty_state_percent": {"Fe 3d": 84, "Te 5s": 9, "Te 5p": 6, "the rest": 1}}, "structure": {"cell": {"a": 5.246, "b": 6.246, "c": 3.88}, "sites": [["Fe", "2a", 0, 0, 0], ["Te", "4g", 0.2242, 0.363, 0]], "relaxed_in": "r²SCAN", "starting_structure": "a calculated one from the Materials Project"}, "ground_state": {"method": "r²SCAN", "program": "our DFT code", "energy_above_hull_meV_per_atom": 25, "magnetic_order": "none"}, "notes_on_the_results": {"notes": ["The remaining notes are on the crystal's structure and ground state.", "In r²SCAN, a gap as narrow as this crystal's is often half the real one, or less."]}, "run_times": {"this_property": ["Our DFT code, r²SCAN single point with density of states (6 atoms, 240 k-points, 1,386-point k-mesh for the density of states): 9 s on 16 vCPUs (AMD EPYC)."]}}